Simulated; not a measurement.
{"formula": "Zn5Se4S", "space_group": "R3m", "property": "point defect", "of": {"defect": "N on S's site"}, "method": {"name": "HSE06 supercell at one k-point, with the atoms held where r²SCAN left them after a search in PBEsol, and corrected for its size", "program": "VASP 6.6.1, with our DFT code for the band gap and the permittivities, and pydefect 0.10.1 for the correction", "known_error": "Only two deep acceptors' levels were checked, which were 0.06 and 0.13 eV deeper than measured."}, "notes": ["Charges from +1 to −1 were calculated, in a supercell of 70 atoms whose images lie 10.5 Å apart. There, at one mean-value k-point, away from Γ, VASP relaxed eight defect structures with PBEsol, and then, with r²SCAN, the best at each charge that the defect held. A relaxation stops, often at its first step in the second functional, once it is predicted to gain under 4 meV more in the first or 8 meV in the second, and that gain is counted. One that runs out of steps may have up to 50 meV left. The size correction (after Kumagai and Oba) uses a static permittivity of 9.3 to 9.4 by axis.", "Only the nearest neighbours are listed, so longer bonds may be left out.", "The remaining notes are on the crystal's structure and ground state.", "The gap in r²SCAN is typically 20 to 30% too narrow, by our tests."], "caution": "Some of these results are doubtful; see the notes after them.", "values": {"host_band_gap_eV": 2.45, "stable_charges": [1, 0, -1], "transition_levels": [{"charges": "+1/0", "above_valence_band_eV": 0.03, "below_conduction_band_eV": 2.43}, {"charges": "0/-1", "above_valence_band_eV": 0.11, "below_conduction_band_eV": 2.34, "kind": "shallow acceptor"}]}, "structure": {"cell": {"a": 3.967, "c": 48.6}, "sites": [["Zn", "3a", 0, 0, 0], ["Zn", "3a", 0, 0, 0.1978], ["Zn", "3a", 0, 0, 0.3956], ["Zn", "3a", 0, 0, 0.5988], ["Zn", "3a", 0, 0, 0.7968], ["Se", "3a", 0, 0, 0.1474], ["Se", "3a", 0, 0, 0.5484], ["Se", "3a", 0, 0, 0.7464], ["Se", "3a", 0, 0, 0.9495], ["S", "3a", 0, 0, 0.3476]], "relaxed_in": "r²SCAN", "starting_structure": "a calculated one from the Materials Project"}, "ground_state": {"method": "r²SCAN", "program": "our DFT code", "energy_above_hull_meV_per_atom": 8, "magnetic_order": "none"}, "repeats": [{"of": "the study of a defect in HSE06", "report": ["Our DFT code repeated one HSE06 run for each charge that counts, on the structure that was picked from VASP's runs, with its own PAW files. Counting from the valence-band top, it has (0/−1) shallow, about 0.11 eV from the valence-band top by a hydrogen-like model, where VASP has (+1/0) at 0.03 eV; (0/−1) shallow, about 0.11 eV from the valence-band top by a hydrogen-like model. VASP's values are in brackets. Any hydrogen-like estimate comes from our DFT code's own mass. The gap, the step from the supercell's k-point to the true valence-band top and the permittivity weren't repeated. Our DFT code's orbitals weren't examined, so VASP's runs decide which states count. A shallow level is a hydrogen-like estimate, and the search for a deeper state wasn't repeated.", "The repeat doesn't remove any doubt that the notes give."], "run_times": {"this_calculation": ["Our DFT code, HSE06 single point, 3 runs (70 atoms, 1 k-point): from 1.9 min to 2.1 min (charged cell) on 16 vCPUs (AMD EPYC), summing to 6.0 min.", "pydefect, finite-size charge corrections, 2 runs: 3 s each on 4 vCPUs (AMD EPYC).", "Our DFT code, r²SCAN single point with band energies (10 atoms, 100 k-points, bands at 26 k-points): 17 s on 4 vCPUs (AMD EPYC).", "Together these used 98 vCPU-minutes."]}}], "notes_on_the_results": {"notes": ["VASP then ran HSE06 on three of the defect's structures and on the perfect cell, with the atoms held. Those are the states that were stable in r²SCAN or might become so, and the hybrid hasn't tested any other charge. The valence-band top is the perfect cell's highest level, moved by r²SCAN's step from its k-point to the true top, and the gap of 2.5 eV is HSE06's by our DFT code.", "As the Fermi level rises through the gap, the defect's charge goes from +1 to 0, then −1. (+1/0) lies 0.03 eV above the valence-band top and 2.43 eV below the conduction-band bottom. (0/−1) is shallow: no deeper state of its hole was found, and a hydrogen-like model with a calculated band mass of 0.71 free-electron masses binds it by roughly 0.11 eV.", "Counting from the valence-band top, the study from r²SCAN's energies, in the same gap, has (0/−1) shallow, about 0.11 eV from the valence-band top by a hydrogen-like model.", "At a charge of −1, it has 4 Zn at 1.98 Å, where S had 4 Zn at 2.33 to 2.39 Å. At a charge of +1, it has 1 S at 1.83 Å and 3 Zn at 2.03 Å, where S had 4 Zn at 2.33 to 2.39 Å (of which 1 Zn is now 4.39 Å away), and lies 1.2 Å off the site, and one S atom has moved 1.1 Å towards the defect's site.", "In HSE06 some of the charge is in a band at a charge of 0, so that state is left out.", "These further numbers aren't settled. A state at a charge of 0 isn't counted, since some of the charge is in a band. If it is counted, then by HSE06's own states, at +1, 0 and −1, (+1/0) lies 0.02 eV above the valence-band top, and (0/−1) lies 0.12 eV above the valence-band top. The energy of so spread a hole depends on the cell. At its one k-point, the perfect crystal's highest filled level lies 0.12 eV below the valence-band top, and the hole gains up to 0.08 eV by exchange with itself.", "A shallow level's depth isn't the hybrid's own, since the model takes its mass and permittivity from the study in r²SCAN. The level (+1/0) lies so near the valence-band top that the charge +1 may not be stable. HSE06 often makes so wide a gap too narrow, by a few tenths of an eV or, in the widest, by over 2 eV, so levels may lie further from one edge or both than is given, and one just inside the true gap may be missed."]}, "run_times": {"this_property": ["Our DFT code, r²SCAN single point (10 atoms, 49 k-points): 9 s on 4 vCPUs (AMD EPYC).", "Our DFT code, HSE06 single point (10 atoms, 49 k-points): 25 s on 16 vCPUs (AMD EPYC).", "Our DFT code, r²SCAN single point with band energies (10 atoms, 100 k-points, bands at 4 k-points): 13 s on 4 vCPUs (AMD EPYC).", "Our DFT code, r²SCAN DFPT Γ-point phonons, permittivity and Born charges with their ground state (10 atoms, 100 k-points, further k-points of its own for the field's response): 76 s on 16 vCPUs (AMD EPYC).", "pydefect, finite-size charge corrections, 9 runs: 2 to 4 s each on 4 vCPUs, summing to 24 s.", "Its runs, timed or not, include those on the perfect crystal, and the semilocal search for the defect's structures."]}}